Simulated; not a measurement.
{"material": "amorphous Bi₆₃Ti₂₄Ge₁₃ oxide", "family": "optical oxide films and glasses", "design": {"base": "Bi", "second": "Ge", "second_percent": 13, "third": "Ti", "third_percent": 24, "fourth": null, "fourth_percent": 0}, "nominal_atomic_percent": {"Bi": 23.46, "Ge": 4.84, "O": 62.76, "Ti": 8.94}, "method": "One cell of this glass, which learned potentials quenched from the melt and DFT then relaxed. One cell's values scatter about the glass's. Springs kept the hot anions from pairing. So fast a quench leaves more disorder than a real glass has, and the composition may really crystallise or unmix. VASP then calculated the cells in r²SCAN+rVV10 at one k-point, without spin. A cell counts as relaxed if no force is over 0.15 eV/Å. A learned potential proposes how the ions follow a strain or a field, and directions in which it slides are pinned. That can leave one cell's modulus a fifth too high. The moduli are Voigt's averages, an upper bound. Neighbours are counted within 1.32 times the cation's usual distance to its three nearest anions, and their means are over the cations. The mean bond length averages each kind of bond's median. The formation energy is from the elements' crystals and molecules, whose runs had their own cutoff and k-meshes, with no correction. The electrons' responses are plain r²SCAN's. ε∞ and the Born charges are from our DFT code, by perturbation theory on a 3×3×3 mesh, and the ions' part of κ from its r²SCAN+rVV10 forces at one k-point. For the charges and the ions' part, our DFT code first relaxed each cell's atoms and volume again, in r²SCAN+rVV10. ε∞, the other values and any relaxed structure shown are of the cells as VASP had relaxed them. The spectrum is VASP's, of independent electrons on a 2×2×2 mesh, with the empty bands raised by HSE06's shift. Tauc's line is fitted where α is 30,000 to 200,000 per cm, and no gap is given where it ends well below the cells' lowest transitions. The index is at 633 nm, from our DFT code's ε∞, with that spectrum's dispersion.", "check_against_measurements": {"summary": "Against measurements on dense films and bulk glasses of oxides and oxynitrides, this method's mean error, and its root-mean-square error in a change, were: density 1% low and 5% (45 cases); Young's modulus 18% low and 21% (29 cases); index 1% high and 3% (34 cases); dielectric constant κ 3% low and 37% (76 cases); Tauc gap 13% low and 23% (31 cases, and 1 with no value). Over amorphous materials of all sorts, they were 1% high and 2% for 50 bond lengths, and 1% high and 13% for 53 coordination numbers. No formation energy or thermal conductivity was compared. Those cases had ε∞, the Born charges and the forces from VASP, so the index and κ with our DFT code's haven't been compared with measurements.", "properties": {"density": {"bar": "met", "least_change_taken_as_resolved": "12%"}, "Young's modulus": {"bar": "missed, with an error in a change of 21% (23% among films), against a bar of 11% and 64% for predicting no change", "least_change_taken_as_resolved": "26%"}, "refractive index": {"bar": "missed, with an error in a change of 4.1% among films, against a bar of 3.5% and 19% for predicting no change", "least_change_taken_as_resolved": "7%"}, "dielectric constant κ": {"bar": "missed, with an error in a change of 37% (45% among films), against a bar of 15% and 90% for predicting no change", "least_change_taken_as_resolved": "57%"}, "Tauc gap": {"bar": "missed, with an error in a change of 23%, against a bar of 9% and 39% for predicting no change", "least_change_taken_as_resolved": "26%"}, "mean bond length": {"bar": "missed, with an error in a change of 2.7% among films, against a bar of 2% and 22% for predicting no change", "least_change_taken_as_resolved": "4%"}, "mean coordination number": {"bar": "missed, with an error in a change of 13% (15% among films), against a bar of 10% and 69% for predicting no change", "least_change_taken_as_resolved": "17%"}}}, "atoms_in_the_cell": {"Bi": 24, "Ge": 5, "O": 64, "Ti": 9}, "density_g_per_cm3": 6.896, "youngs_modulus_gpa": 55.491, "mean_coordination": 5.158, "mean_bond_length_angstrom": 2.14, "formation_energy_ev_per_atom": -1.924, "static_dielectric_constant": 24.624, "refractive_index": 2.263, "tauc_gap_ev": 3.464, "bulk_modulus_gpa": 48.08, "shear_modulus_gpa": 21.218, "electronic_dielectric_constant": 4.803, "hse06_gap_between_levels_at_gamma_ev": 3.539, "failures": [], "structure_from_the_learned_potential": {"cubic_cell_side_angstrom": 11.846, "positions_angstrom": {"Bi": [[8.302, 6.212, 9.563], [8.835, 0.446, 5.701], [9.538, 4.143, 6.906], [5.312, 9.986, 0.069], [7.821, 4.326, 0.783], [6.429, 3.896, 4.409], [0.967, 5.05, 5.334], [0.393, 10.304, 8.456], [1.683, 11.002, 4.95], [4.836, 6.111, 0.608], [7.508, 8.073, 2.388], [1.783, 8.511, 11.836], [10.24, 7.969, 5.761], [4.109, 8.587, 8.686], [7.863, 0.709, 0.197], [3.454, 3.184, 2.657], [11.307, 1.745, 0.893], [8.21, 9.608, 7.901], [3.948, 7.696, 3.416], [11.75, 6.915, 8.909], [6.813, 1.878, 8.47], [9.945, 10.004, 11.363], [5.308, 11.091, 6.459], [0.9, 2.826, 8.344]], "Ge": [[10.177, 1.169, 9.507], [10.245, 6.989, 0.581], [1.652, 4.984, 11.055], [3.277, 11.801, 2.206], [6.44, 0.318, 3.105]], "O": [[7.084, 1.893, 2.709], [9.218, 8.383, 1.007], [5.282, 6.709, 7.379], [11.68, 3.98, 6.892], [3.391, 2.488, 4.676], [7.008, 6.434, 0.979], [6.186, 9.175, 7.037], [6.812, 11.092, 1.765], [3.724, 11.223, 0.642], [1.793, 11.552, 9.48], [9.707, 0.862, 3.794], [10.496, 1.853, 7.959], [3.778, 8.813, 10.794], [8.06, 2.685, 5.141], [0.574, 4.751, 0.579], [0.559, 9.243, 5.262], [0.445, 6.855, 6.493], [9.739, 5.588, 1.477], [7.96, 10.578, 11.102], [2.689, 6.819, 5.134], [8.597, 4.585, 10.719], [10.162, 7.045, 10.669], [9.993, 0.048, 0.568], [3.256, 2.049, 9.735], [8.916, 7.127, 3.652], [2.305, 10.562, 2.983], [9.437, 2.499, 1.407], [4.749, 5.803, 2.71], [10.467, 11.255, 9.433], [1.966, 6.701, 10.747], [5.996, 7.896, 4.443], [8.231, 7.67, 6.738], [7.004, 11.63, 4.691], [5.247, 3.539, 6.438], [9.201, 10.161, 6.13], [4.855, 4.332, 9.116], [9.933, 5.713, 8.343], [5.566, 4.092, 0.112], [6.797, 5.506, 5.76], [3.109, 4.159, 11.524], [2.44, 6.927, 1.757], [11.25, 1.974, 10.652], [2.467, 3.777, 7.011], [0.423, 9.033, 10.126], [5.859, 1.86, 10.352], [2.435, 1.013, 7.092], [3.105, 9.649, 5.664], [11.695, 6.118, 3.473], [10.514, 3.608, 3.749], [7.135, 11.683, 7.584], [4.829, 1.287, 7.559], [8.507, 1.34, 9.961], [4.279, 10.734, 8.459], [10.588, 8.526, 7.922], [0.027, 7.401, 1.033], [1.856, 4.433, 2.985], [7.367, 4.689, 8.229], [4.664, 0.307, 3.274], [8.176, 4.46, 3.245], [10.002, 5.625, 5.439], [5.09, 8.489, 1.491], [0.854, 4.587, 9.565], [2.108, 8.423, 7.926], [2.346, 1.434, 2.103]], "Ti": [[3.21, 0.519, 8.73], [3.606, 2.509, 6.45], [9.12, 2.542, 3.381], [9.801, 5.473, 3.546], [5.738, 4.935, 7.544], [4.559, 3.25, 10.499], [0.992, 5.845, 2.045], [1.861, 8.132, 6.082], [6.521, 7.359, 6.073]]}}, "structure_relaxed_by_dft": {"cubic_cell_side_angstrom": 11.806, "positions_angstrom": {"Bi": [[8.249, 6.176, 9.548], [8.8, 0.448, 5.717], [9.487, 4.115, 6.882], [5.355, 9.961, 0.039], [7.772, 4.343, 0.807], [6.367, 3.876, 4.375], [0.952, 5.027, 5.302], [0.391, 10.243, 8.407], [1.755, 10.993, 4.931], [4.799, 6.12, 0.597], [7.456, 8.101, 2.387], [1.813, 8.477, 11.803], [10.197, 7.952, 5.742], [4.097, 8.551, 8.628], [7.874, 0.739, 0.219], [3.426, 3.15, 2.591], [11.304, 1.929, 0.843], [8.213, 9.577, 7.938], [3.933, 7.674, 3.413], [11.714, 6.886, 8.9], [6.777, 1.887, 8.453], [10.012, 10.015, 11.387], [5.293, 11.047, 6.456], [0.888, 2.772, 8.308]], "Ge": [[10.129, 1.15, 9.449], [10.199, 6.991, 0.586], [1.637, 4.933, 11.02], [3.252, 11.739, 2.142], [6.401, 0.311, 3.099]], "O": [[7.03, 1.902, 2.706], [9.216, 8.395, 1.06], [5.248, 6.678, 7.372], [11.629, 3.932, 6.851], [3.372, 2.455, 4.636], [6.992, 6.474, 0.93], [6.156, 9.125, 7.072], [6.788, 11.029, 1.771], [3.738, 11.214, 0.566], [1.805, 11.49, 9.465], [9.655, 0.869, 3.766], [10.411, 1.779, 7.86], [3.827, 8.738, 10.762], [8.033, 2.691, 5.132], [0.521, 4.679, 0.565], [0.575, 9.246, 5.271], [0.447, 6.831, 6.492], [9.715, 5.579, 1.487], [8.003, 10.539, 11.09], [2.691, 6.786, 5.125], [8.581, 4.523, 10.684], [10.085, 7.051, 10.632], [10.03, 0.154, 0.557], [3.185, 2.076, 9.699], [8.867, 7.127, 3.677], [2.329, 10.468, 2.941], [9.355, 2.547, 1.379], [4.769, 5.766, 2.715], [10.402, 11.188, 9.397], [1.976, 6.651, 10.707], [5.967, 7.903, 4.449], [8.21, 7.627, 6.757], [6.954, 11.593, 4.695], [5.234, 3.497, 6.388], [9.167, 10.113, 6.124], [4.839, 4.279, 9.081], [9.892, 5.695, 8.325], [5.557, 4.084, 0.098], [6.748, 5.5, 5.734], [3.097, 4.124, 11.545], [2.443, 6.879, 1.747], [11.252, 2.004, 10.521], [2.471, 3.745, 6.981], [0.407, 9.0, 10.119], [5.797, 1.801, 10.337], [2.431, 0.954, 7.06], [3.154, 9.589, 5.685], [11.668, 6.123, 3.467], [10.488, 3.601, 3.704], [7.148, 11.65, 7.559], [4.816, 1.28, 7.548], [8.473, 1.369, 9.946], [4.309, 10.71, 8.488], [10.557, 8.524, 7.92], [0.046, 7.357, 1.001], [1.821, 4.401, 2.956], [7.332, 4.65, 8.185], [4.618, 0.328, 3.235], [8.14, 4.466, 3.244], [9.992, 5.605, 5.417], [5.08, 8.462, 1.493], [0.863, 4.556, 9.508], [2.042, 8.432, 7.914], [2.274, 1.398, 2.046]], "Ti": [[3.211, 0.51, 8.74], [3.586, 2.47, 6.411], [9.085, 2.539, 3.371], [9.74, 5.479, 3.535], [5.701, 4.905, 7.499], [4.537, 3.217, 10.481], [0.966, 5.818, 2.029], [1.849, 8.106, 6.064], [6.5, 7.346, 6.072]]}}, "run_times": ["r²SCAN response to a field in our DFT code, 8 runs (102 atoms): 34 to 42 s each on one H100.", "r²SCAN+rVV10 relaxation in our DFT code, 4 runs (102 atoms): 81 to 450 s each on 8 vCPUs (AMD EPYC, Intel Xeon).", "r²SCAN+rVV10 force constants in our DFT code, along moves proposed by the learned potential PET-MAD-S 1.6, 4 runs (102 atoms): 154 to 238 s each on 8 vCPUs (AMD EPYC, Intel Xeon)."]}